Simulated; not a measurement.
{"material": "amorphous Ti₀.₉Er₀.₁O₁.₉₅ on Si", "family": "amorphous insulators on silicon, germanium and other cubic channels", "design": {"channel": "Si", "host": "Ti", "guest": "Er", "share": 0.1, "nitrogen": 0}, "what": "band alignment of amorphous Ti₀.₉Er₀.₁O₁.₉₅ and Si(001), as the mean of 10 stacks", "method": "A stack is periodic, with two abrupt interfaces on Si(001), and has no native oxide, interlayer or hydrogen. No fixed charge is added. The insulator has just enough extra anions to take the electrons of the faces' cut bonds. The insulator was melted and quenched between the faces by the learned potential PET-MAD, with every mass set to 25 u, under restraints that keep the channel whole, its back bonds free of anions, the anions apart and the film unpolarised. Then r²SCAN relaxed it for up to about eight steps at one k-point, with the channel's inner planes held, and lined up the two sides by the potentials at their atoms. The insulator's edges are medians over 6 cells of the glass alone, which PET-MAD quenched and r²SCAN relaxed. They are from PBE0 with 1/ε∞ of exact exchange, in one snapshot of PET-MAD's zero-point and 300 K vibrations. The channel's edges are HSE06's at r²SCAN's lattice, with the valence edge raised as spin–orbit coupling raises r²SCAN's. The code is our DFT code, but for the channel's lattice and spin–orbit shift and the glass's ε∞, which are VASP's. VASP is version 6.6.1, in our patched build r9 for the channel, and our patched build r10 for the permittivity. Stacks and cells of the glass are tested by their structures, with limits of our own, and those that fail are left out of the means. A stack fails if no chain of bonds leads through its insulator, if it holds a molecule of N₂, or if it partly crystallised. A cell of the glass fails for either of the last two reasons, and also counts as partly crystallised if neighbouring cations' bond-order vectors q₆ overlap by over 0.5 on average. One with a bond between two anions is also run in r²SCAN on 2×2×2 k-points, and fails unless it has a gap of at least 0.5 eV there. Any that fail several tests are counted under only one. The method's own check against measurements was made without these tests. In 4 of the 6 cells of the glass that count, the conduction edge passes over a different number of empty levels in the snapshot than at rest, so its shift with the vibrations is partly a change of level. PET-MAD gives forces in two ways, as the gradient of its energy and by a quicker direct prediction, which needn't agree with it. The glass alone was quenched with the gradient. The stacks, and the glasses in the method's own check against measurements, were quenched with the direct forces. On average, the middles of the stacks' films are 98% as dense as the glass. The optical permittivity is from r²SCAN in VASP.", "check_against_measurements": {"summary": "This method failed its check, against internal photoemission from one group on 12 channels and photoemission from seven groups on silicon. Between channels, a change in the insulator's conduction edge over the channel's valence edge was 0.68 eV off (root mean square), where 0.5 was allowed and predicting no change gives 0.70. A change of insulator was 0.69 eV off for electrons, against 0.64, and 0.87 for holes, against 0.92. Without silica, both were about twice as far off as predicting no change. Against internal photoemission, the conduction edges of insulators other than silica lay 0.5 eV too low on silicon, on average, and 0.5 eV too high on germanium. Barriers for holes were 0.7 eV too high on average, and Al₂O₃'s and HfO₂'s on silicon 0.9 to 2.3 eV too high. Nine of the alloy channels weren't compared, SiGe among them. The channel's gap, which the barrier for electrons subtracts, is unchecked, as are the density, the permittivity and the bonds.", "properties": {}}, "known_limit": "Where our DFT code holds a lanthanide's 4f shell in the core, it uses pslibrary's PAW files with an added f projector. That projector was set by agreement with VASP, so a repeat in VASP isn't wholly independent.", "caveats": ["The potential feels no long-range field, and it sets where the ions near the interface end up, and so the interface's dipole. Melting eight pairs again in r²SCAN moved their mean barriers by up to 0.7 eV, and the standard errors leave that out.", "A stack has a gap if r²SCAN gives it over 0.3 eV at its one k-point. The others are averaged in, and the mean is unsound if they are the majority.", "The learned potential treated Er as Y. DFT has Er with its 4f shell in the core, so the edges leave out any 4f levels.", "By our own rule, a cell is partly crystallised if its cations' strongest Bragg peak is over half a perfect crystal's. Glassy ones have 0.15 to 0.4 of it, and some lie between.", "The hybrid's gaps of these glasses can miss those of real films by about 2 eV either way. Silica's is 9.9 eV against a measured 8.9 (Afanas'ev and Stesmans, 2000)."], "against_photoemission": "This very pair wasn't compared. In the check's TiO₂ on Si, the barrier for holes is 1.13 eV above one group's measured value. This design may miss by another amount.", "percent_of_stacks_with_a_gap": 50.0, "channel_gap_ev": 1.117, "values": {"electron_barrier_ev": 0.247, "hole_barrier_ev": 3.579, "insulator_gap_ev": 4.942, "density_g_cm3": 3.85, "optical_permittivity": 4.435}, "standard_errors_of_sampling": {"electron_barrier_ev": 0.067, "hole_barrier_ev": 0.059, "insulator_gap_ev": 0.085, "density_g_cm3": 0.074, "optical_permittivity": 0.109}, "standard_deviation_between_stacks_ev": 0.123, "with_the_glass_edges_from": {"r2scan": {"electron_barrier_ev": -0.542, "hole_barrier_ev": 2.829}, "hse06": {"electron_barrier_ev": -0.025, "hole_barrier_ev": 3.471}, "dielectric_dependent_pbe0_at_rest": {"electron_barrier_ev": 0.247, "hole_barrier_ev": 3.724}}, "tests_of_the_structures": {"stacks": {"calculated": 10, "passed": 10}, "cells_of_the_glass": {"calculated": 6, "passed": 6}}, "definitions": "The barrier for holes is the channel's valence edge less the insulator's, and that for electrons is the insulator's conduction edge less the channel's. By our own rule, the glass's valence edge passes over one filled level for every 20 anions, which in oxides usually puts it 0.2 to 0.7 eV under the highest, and with nitrogen can put it further. Its conduction edge passes over up to as many empty levels that are spread over fewer than ten atoms.", "run_times": ["r²SCAN and HSE06 on the channel's crystal in our DFT code (8 atoms): 26 s on 16 vCPUs (Intel Xeon).", "melt and quench of the insulator on the channel with PET-MAD, 10 runs (219 atoms): 946 to 1,199 s each on 16 vCPUs (AMD EPYC).", "r²SCAN relaxation of the stack in our DFT code, 10 runs (219 atoms): 177 to 319 s each on 16 vCPUs (AMD EPYC, Intel Xeon).", "melt, quench and vibrations of the glass with PET-MAD, on its energy's gradient, 6 runs (106 atoms): 4,370 to 4,742 s each on 4 vCPUs (AMD EPYC).", "r²SCAN relaxation of the glass in our DFT code, 6 runs (106 atoms): 229 to 633 s each on 16 vCPUs (AMD EPYC, Intel Xeon).", "levels of the glass in our DFT code, once with HSE06 and twice with dielectric-dependent PBE0, 6 runs (106 atoms): 311 to 690 s each on 16 vCPUs (AMD EPYC, Intel Xeon)."]}